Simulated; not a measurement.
{"formula": "Ca3N2", "space_group": "P-3m1", "property": "effective masses", "method": {"name": "r²SCAN without spin–orbit coupling or phonons, as the bare bands' conductivity masses, averaged over each edge's carriers at 300 K", "program": "The DFT code and BoltzTraP2 26.3.1", "known_error": "In our tests against HSE06 with spin–orbit coupling, r²SCAN's mean masses were 8% off for the electrons of 12 semiconductors and 13% off for the holes of nine, which were mostly too light."}, "notes": ["A carrier's mass is the harmonic mean over directions.", "The distance to the next band is the least at one k-point, among the states within 0.1 eV of the edge.", "The remaining notes are on the crystal's structure and ground state.", "The gap in r²SCAN is typically 20 to 30% too narrow, by our tests."], "caution": "Some of these results are doubtful; see the notes after them.", "structure": {"cell": {"a": 3.881, "c": 6.566}, "sites": [["Ca", "1a", 0, 0, 0], ["Ca", "2d", "1/3", "2/3", 0.3393], ["N", "2d", "1/3", "2/3", 0.763]], "relaxed_in": "r²SCAN", "starting_structure": "a calculated one from the Alexandria database"}, "values": {"electron_mass_mₑ": 1.1, "electron_masses_by_direction_mₑ": {"in the ab plane": 0.87, "along c": 2.4}, "electron_density_of_states_mass_mₑ": 1.9, "effective_density_of_conduction_states_at_300_K_per_cm3": 6.5e+19, "conduction_bottom_at": "K", "distance_to_the_next_conduction_band_eV": 1.58, "hole_mass_mₑ": 2.4, "hole_masses_by_direction_mₑ": {"in the ab plane": 2.0, "along c": 4.0}, "hole_density_of_states_mass_mₑ": 6.8, "effective_density_of_valence_states_at_300_K_per_cm3": 4.5e+20, "valence_top_at": "M", "distance_to_the_next_valence_band_eV": 0.11}, "ground_state": {"method": "r²SCAN", "program": "dft", "energy_above_hull_meV_per_atom": 87, "magnetic_order": "none"}, "notes_on_the_results": {"notes": ["HSE06 puts the conduction bottom at Γ, so the electrons' masses may differ from these.", "The remaining notes are on the crystal's structure and ground state.", "The crystal lies 87 meV per atom above another structure of this formula, one from the Materials Project in space group Ia-3."]}, "run_times": {"this_property": ["r²SCAN single point with band energies, 5 runs (5 atoms, 144 k-points): from 6 s (bands at 82 k-points) to 9 s (bands at 320 k-points) on 4 vCPUs (Intel Xeon), summing to 39 s.", "BoltzTraP2, band interpolation and Boltzmann transport (5 atoms, 4 bands, 468 irreducible k-points): 7 s on 4 vCPUs (AMD EPYC).", "Together these used 3.1 vCPU-minutes."]}}